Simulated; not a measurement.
{"formula": "RbTl(H2PO4)2", "space_group": "P2_1", "property": "Bader charges", "method": {"name": "r²SCAN, with Bader's analysis of the density", "program": "our DFT code", "known_error": "In our tests on over 100 crystals, our DFT code's and VASP's mean charges of an element differed by 0.01 e in the median, and by about 0.3 e at most, in perchlorates, where our DFT code's match a calculation with all the electrons."}, "notes": ["Sites are numbered by element in the order of the structure's list, and are given only where an element's atoms differ by 0.05 e or more.", "A Bader charge is not an oxidation state: in a salt it's usually smaller, and in an alloy it also counts how the atoms share the space.", "Our own script averages the atoms' charges, and gives any maximum of the density on a bond between two like atoms of a non-metal or metalloid to those atoms.", "The values leave out spin–orbit coupling.", "The remaining notes are on the crystal's structure and ground state.", "The gap in r²SCAN is typically 20 to 30% too narrow, by our tests.", "With spin–orbit coupling a gap in r²SCAN is usually too narrow, so it needn't be nearer the real one than the gap without."], "values": {"mean_charges_e": {"Rb": 0.91, "Tl": 0.86, "H": 0.67, "P": 3.87, "O": -1.52}, "charges_of_unlike_sites_e": {"O1": -1.5, "O2": -1.54, "O3": -1.54, "O4": -1.55, "O5": -1.5, "O6": -1.49, "O7": -1.5, "O8": -1.55}, "mean_basin_volumes_Å3": {"Rb": 26.9, "Tl": 30.9, "H": 1.2, "P": 2.9, "O": 17.5}}, "structure": {"cell": {"a": 6.498, "b": 4.512, "c": 14.281, "beta": 92.52}, "sites": [["Rb", "2a", 0.2328, 0, 0.1234], ["Tl", "2a", 0.2267, 0.4527, 0.6183], ["H", "2a", 0.0336, 0.9493, 0.7595], ["H", "2a", 0.2671, 0.4931, 0.9315], ["H", "2a", 0.26, 0.9569, 0.4355], ["H", "2a", 0.5172, 0.9575, 0.7352], ["P", "2a", 0.249, 0.5049, 0.3734], ["P", "2a", 0.2789, 0.9569, 0.8727], ["O", "2a", 0.126, 0.8053, 0.7976], ["O", "2a", 0.1104, 0.644, 0.2975], ["O", "2a", 0.1525, 0.2617, 0.4303], ["O", "2a", 0.1691, 0.1977, 0.9247], ["O", "2a", 0.3386, 0.6958, 0.9415], ["O", "2a", 0.329, 0.7556, 0.4437], ["O", "2a", 0.4477, 0.3723, 0.3303], ["O", "2a", 0.4712, 0.0624, 0.8264]], "relaxed_in": "r²SCAN", "starting_structure": "a calculated one from the Materials Project"}, "ground_state": {"method": "r²SCAN", "program": "our DFT code", "energy_above_hull_meV_per_atom": 3, "magnetic_order": "none"}, "run_times": {"this_property": ["Our DFT code, r²SCAN single point with Bader charges (32 atoms, 100 k-points): 47 s on 16 vCPUs (Intel Xeon)."]}}